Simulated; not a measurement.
{"material": "Ni₂P on SiGe(110)", "family": "metallic compounds on silicon and germanium", "design": {"semiconductor": "SiGe", "face": "(110)", "contact": "Ni2P"}, "name": "Ni₂P on SiGe(110)", "semiconductor": "SiGe", "semiconductor_face": "(110)", "contact": "Ni2P", "contact_structure": "relaxed from COD 1537576", "contact_space_group": "P-62m", "spin": "none, so any magnetic order is left out", "terminating_element": null, "segregated_element": null, "method": "Periodic cells of alternating semiconductor and contact, each with two interfaces and its own orientation of the contact, which takes the strain. The learned potential PET-MAD chose each cell's endings and arrangement. Our DFT code then relaxed all but the semiconductor's middle in r²SCAN (PAW, 480 eV). A barrier joins r²SCAN's Fermi level to the bulk's HSE06 band edges through the electrostatic potential in that middle, with spin–orbit coupling in the valence edge. It and the interface energy are means of the cell's two interfaces. The interface energy is against the bulk semiconductor and the strained contact, whose strain energy is the learned potential's, at the chemical potentials given, which are in the middle of any range that is left free, and against the pure element for any added atoms. That with no reservoir has each cell at the potentials that favour it least, of those that the two crystals allow. A relaxation has settled once its forces are under 0.12 eV/Å and the next step promises under 0.03 eV, or once they are under 0.35 eV/Å and two steps have gained under 0.03 eV.", "check_against_measurements": {"summary": "This method failed its comparison with measurements on such contacts. Against published barriers of 12 compound contacts on Si and Ge, half of them sputtered nitrides and most with one reading, it was 0.30 eV off (root mean square). The difference between two contacts was 0.36 eV off, which is worse than the 0.26 eV of predicting none, and had the right sign in only 7 of 18 pairs that differ by 0.2 eV or more. Three of the nitrides, including the worst miss, had an amorphous layer at the interface, which the calculation lacks, but it fails without them too. SiGe and interface energies are unchecked. So these values are this method's, and aren't known to be a real contact's.", "properties": {}}, "notes": ["every interface is clean and at 0 K; the search lets the outer 3 to 4 Å of each crystal mix, which for a reactive metal can take up most or all of the contact, as that may be only 11 Å thick", "the search is short and can miss the lowest arrangement, and the barriers have no image lowering or band bending", "the k-mesh is shifted to leave out the zone's centre, so states at a band's very edge aren't sampled; a negative barrier means that the Fermi level lies in the band, and its size is rough", "VASP supplied the band edges' small steps from the k-mesh to the true extrema, and the spin–orbit shift", "SiGe is an ordered crystal, which stands for the alloy with equal parts"], "electron_barrier_eV": 0.68, "hole_barrier_eV": 0.36, "hse06_band_gap_eV": 1.03, "interface_energy_J_per_m2": 0.6, "interface_energy_with_no_reservoir_J_per_m2": 1.0, "values_are": "means over the cells", "cells_without_a_result": 0, "barrier_standard_error_eV": 0.07, "barrier_standard_error_is": "from the 0.14 eV by which such a contact's cells usually scatter", "chemical_potentials_against_the_elements_eV": {"Si": 0.01, "Ge": 0.01, "Ni": -0.36, "P": -0.74}, "cells": [{"contact_face": "(11-20)", "contact_strains_percent": [1.3, -4.6], "area_angstrom2": 65.2, "formula": "Ge39Ni61P24Si39", "electron_barrier_eV": 0.65, "hole_barrier_eV": 0.38, "interface_energy_J_per_m2": 0.49, "rough_electron_barriers_at_the_semiconductors_upper_and_lower_faces_from_the_field_in_its_middle_eV": [0.57, 0.74], "k_mesh": [4, 4, 1], "largest_force_eV_per_angstrom": 0.068, "relaxation_settled": true, "thickest_mixed_layer_angstrom": 0.8, "contact_atoms": 85, "contact_atoms_over_3.6_angstrom_from_the_semiconductors": 52, "structure_from_the_learned_potential": {"lattice_angstrom": [[3.921, 5.545, 0.0], [-7.841, 5.545, 0.0], [2.156, 0.31, 39.322]], "species": ["Ni", "Ni", "Ni", "Ni", "P", "P", "P", "P", "P", "P", "Ni", "Ni", "Ni", "Ni", "Ni", "Ni", "Ni", "Ni", "Ni", "Ni", "Ni", "Ni", "Si", "Si", "Si", "Ge", "Ge", "Ge", "Ge", "Ge", "Ge", "Si", "Si", "Si", "Si", "Si", "Si", "Ge", "Ge", "Ge", "Si", "Si", "Si", "Ge", "Ge", "Ge", "Si", "Si", "Si", "Ge", "Ge", "Ge", "Si", "Si", "Si", "Ge", "Ge", "Ge", "Si", "Si", "Si", "Ge", "Ge", "Ge", "Si", "Si", "Si", "Ge", "Ge", "Ge", "Si", "Si", "Si", "Ge", "Ge", "Ge", "Si", "Si", "Si", "Ge", "Ge", "Ge", "Ge", "Ge", "Si", "Ge", "Si", "Si", "Si", "Si", "Ge", "Si", "Ge", "Ge", "Ni", "Ge", "Ge", "Ge", "Si", "Si", "Si", "Ni", "Ni", "Ni", "Ni", "Ni", "Ni", "Ni", "Ni", "Ni", "Ni", "Ni", "Ni", "P", "P", "P", "P", "P", "P", "Ni", "Ni", "Ni", "Ni", "Ni", "Ni", "Ni", "Ni", "Ni", "Ni", "Ni", "Ni", "P", "P", "P", "P", "P", "P", "Ni", "Ni", "Ni", "Ni", "Ni", "Ni", "Ni", "Ni", "Ni", "Ni", "Ni", "Ni", "P", "P", "P", "P", "P", "P", "Ni", "Ni", "Ni", "Ni", "Ni", "Ni", "Ni", "Ni"], "cartesian_positions_angstrom": [[1.702, 6.454, -15.96], [-0.144, 3.892, -15.913], [-5.994, 8.0, -15.816], [-4.117, 10.612, -15.802], [-0.147, 1.673, -15.194], [0.095, 7.684, -15.205], [-1.855, 4.976, -15.139], [-4.386, 6.803, -15.115], [-2.442, 9.529, -15.057], [1.688, 4.527, -14.816], [-2.08, 7.235, -14.677], [-4.177, 4.569, -14.68], [-1.893, 2.875, -14.479], [0.006, 5.7, -13.924], [-6.388, 6.084, -13.869], [-4.65, 8.954, -13.731], [2.699, 6.17, -13.542], [0.493, 2.918, -13.409], [0.037, 8.116, -13.039], [-3.898, 6.665, -13.027], [-2.246, 9.074, -12.938], [-2.241, 4.779, -12.93], [-1.719, 6.927, -12.241], [-1.772, 2.477, -12.148], [-5.703, 7.642, -12.13], [-3.84, 10.459, -12.068], [-4.364, 4.598, -11.911], [-0.182, 4.456, -11.813], [-1.934, 1.491, -9.879], [-1.975, 6.808, -9.812], [-5.868, 7.004, -9.788], [-7.841, 5.639, -9.793], [0.071, 5.565, -9.725], [-3.996, 5.515, -9.72], [-1.974, 8.286, -7.906], [-1.952, 2.801, -7.87], [-5.865, 8.355, -7.833], [-3.901, 9.718, -7.879], [0.026, 4.163, -7.801], [-3.945, 4.116, -7.809], [-3.929, 5.534, -5.874], [-7.829, 5.545, -5.895], [0.001, 5.568, -5.866], [-1.976, 6.932, -5.902], [-5.871, 6.936, -5.887], [1.975, 6.941, -5.901], [-1.96, 8.317, -3.921], [-5.881, 8.317, -3.921], [-1.96, 2.772, -3.921], [-3.921, 4.158, -3.921], [-3.921, 9.703, -3.921], [0.0, 4.158, -3.921], [-3.921, 5.545, -1.96], [0.0, 0.0, -1.96], [0.0, 5.545, -1.96], [-1.96, 6.931, -1.96], [-5.881, 6.931, -1.96], [1.96, 6.931, -1.96], [-1.96, 8.317, 0.0], [-5.881, 8.317, 0.0], [-1.96, 2.772, 0.0], [-3.921, 4.158, 0.0], [-3.921, 9.703, 0.0], [0.0, 4.158, 0.0], [-3.921, 5.545, 1.96], [-7.841, 5.545, 1.96], [0.0, 5.545, 1.96], [-1.96, 6.931, 1.96], [-5.881, 6.931, 1.96], [1.96, 6.931, 1.96], [-1.96, 8.317, 3.921], [1.96, 2.772, 3.921], [-1.96, 2.772, 3.921], [-3.921, 4.158, 3.921], [-3.921, 9.703, 3.921], [0.0, 4.158, 3.921], [-3.948, 5.522, 5.892], [-7.843, 5.553, 5.87], [0.017, 5.567, 5.886], [-1.982, 6.906, 5.891], [-5.885, 6.936, 5.891], [1.978, 6.958, 5.892], [-3.929, 9.662, 7.794], [-3.973, 4.079, 7.822], [-1.913, 2.862, 7.82], [0.054, 4.221, 7.876], [-5.894, 8.313, 7.869], [-2.008, 8.244, 7.891], [-3.955, 11.07, 9.725], [-4.008, 5.38, 9.802], [-1.905, 1.572, 9.794], [0.076, 5.692, 9.792], [-5.865, 6.913, 9.808], [-2.062, 6.793, 9.82], [-0.048, 1.497, 11.445], [-3.881, 10.179, 11.963], [-4.12, 4.336, 12.005], [0.261, 5.217, 12.113], [-1.838, 2.647, 12.155], [-5.787, 7.589, 12.164], [-2.203, 7.127, 12.209], [-0.009, 7.603, 12.972], [-1.963, 4.848, 12.984], [-2.185, 9.191, 13.241], [2.308, 5.948, 13.306], [0.358, 3.158, 13.316], [-4.195, 6.47, 13.375], [-6.841, 6.141, 13.644], [-4.856, 8.974, 13.684], [0.054, 5.486, 14.478], [-1.914, 2.706, 14.48], [-3.923, 4.154, 14.502], [-1.953, 6.925, 14.506], [-0.268, 1.533, 15.153], [1.69, 4.331, 15.162], [-5.574, 5.303, 15.166], [0.028, 7.593, 15.246], [-1.935, 4.81, 15.251], [-3.603, 8.07, 15.198], [-5.868, 7.583, 15.737], [-3.906, 10.349, 15.749], [-1.604, 8.742, 16.28], [-3.565, 5.972, 16.278], [1.644, 6.428, 16.275], [-0.303, 3.647, 16.255], [-2.914, 3.428, 16.797], [-0.953, 6.194, 16.795], [-0.014, 1.364, 17.361], [1.946, 4.139, 17.368], [-5.831, 5.484, 17.362], [-3.869, 8.257, 17.379], [-3.9, 10.355, 18.162], [-5.862, 7.58, 18.158], [-1.615, 2.503, 18.224], [0.343, 5.272, 18.229], [-4.224, 4.346, 18.224], [-2.258, 7.115, 18.226], [0.012, 7.585, 18.829], [-1.948, 4.812, 18.835], [2.337, 5.945, 19.26], [0.371, 3.167, 19.249], [-2.277, 9.205, 19.223], [-4.234, 6.431, 19.209], [-6.813, 6.18, 19.74], [-4.872, 8.947, 19.741], [-3.97, 4.168, 20.411], [-2.009, 6.926, 20.408], [-1.898, 2.703, 20.393], [0.064, 5.462, 20.398], [0.0, 7.593, 21.156], [-1.949, 4.811, 21.175], [-5.587, 5.27, 21.297], [-3.608, 8.067, 21.28], [-0.29, 1.522, 21.2], [1.696, 4.329, 21.225], [-3.885, 10.311, 21.777], [-5.826, 7.539, 21.83], [-1.601, 8.702, 22.318], [-3.586, 5.968, 22.308], [1.602, 6.452, 22.246], [-0.294, 3.626, 22.237], [-2.938, 3.45, 22.682], [-0.968, 6.191, 22.676]]}, "structure_relaxed_in_r2scan": {"lattice_angstrom": [[3.921, 5.545, 0.0], [-7.841, 5.545, 0.0], [2.13, 0.267, 39.296]], "species": ["Ni", "Ni", "Ni", "Ni", "P", "P", "P", "P", "P", "P", "Ni", "Ni", "Ni", "Ni", "Ni", "Ni", "Ni", "Ni", "Ni", "Ni", "Ni", "Ni", "Si", "Si", "Si", "Ge", "Ge", "Ge", "Ge", "Ge", "Ge", "Si", "Si", "Si", "Si", "Si", "Si", "Ge", "Ge", "Ge", "Si", "Si", "Si", "Ge", "Ge", "Ge", "Si", "Si", "Si", "Ge", "Ge", "Ge", "Si", "Si", "Si", "Ge", "Ge", "Ge", "Si", "Si", "Si", "Ge", "Ge", "Ge", "Si", "Si", "Si", "Ge", "Ge", "Ge", "Si", "Si", "Si", "Ge", "Ge", "Ge", "Si", "Si", "Si", "Ge", "Ge", "Ge", "Ge", "Ge", "Si", "Ge", "Si", "Si", "Si", "Si", "Ge", "Si", "Ge", "Ge", "Ni", "Ge", "Ge", "Ge", "Si", "Si", "Si", "Ni", "Ni", "Ni", "Ni", "Ni", "Ni", "Ni", "Ni", "Ni", "Ni", "Ni", "Ni", "P", "P", "P", "P", "P", "P", "Ni", "Ni", "Ni", "Ni", "Ni", "Ni", "Ni", "Ni", "Ni", "Ni", "Ni", "Ni", "P", "P", "P", "P", "P", "P", "Ni", "Ni", "Ni", "Ni", "Ni", "Ni", "Ni", "Ni", "Ni", "Ni", "Ni", "Ni", "P", "P", "P", "P", "P", "P", "Ni", "Ni", "Ni", "Ni", "Ni", "Ni", "Ni", "Ni"], "cartesian_positions_angstrom": [[1.707, 6.474, -15.934], [-0.151, 3.897, -15.896], [-5.996, 8.026, -15.798], [-4.132, 10.624, -15.803], [-0.148, 1.676, -15.192], [0.104, 7.722, -15.197], [-1.855, 4.986, -15.116], [-4.385, 6.812, -15.123], [-2.439, 9.538, -15.088], [1.683, 4.543, -14.82], [-2.057, 7.24, -14.711], [-4.138, 4.554, -14.749], [-1.871, 2.869, -14.438], [0.009, 5.719, -13.922], [-6.374, 6.088, -13.854], [-4.702, 8.973, -13.674], [2.715, 6.149, -13.532], [0.517, 2.928, -13.416], [0.011, 8.125, -13.041], [-3.906, 6.686, -13.05], [-2.254, 9.096, -12.995], [-2.258, 4.805, -12.941], [-1.76, 6.97, -12.207], [-1.798, 2.471, -12.134], [-5.722, 7.618, -12.112], [-3.828, 10.445, -12.035], [-4.386, 4.625, -11.913], [-0.231, 4.447, -11.815], [-1.932, 1.475, -9.866], [-1.969, 6.79, -9.793], [-5.865, 7.004, -9.765], [-7.837, 5.622, -9.759], [0.073, 5.543, -9.712], [-4.0, 5.496, -9.699], [-1.972, 8.268, -7.885], [-1.953, 2.798, -7.859], [-5.865, 8.353, -7.808], [-3.893, 9.702, -7.856], [0.028, 4.154, -7.788], [-3.951, 4.106, -7.793], [-3.928, 5.526, -5.871], [-7.83, 5.544, -5.89], [0.0, 5.565, -5.865], [-1.977, 6.927, -5.892], [-5.867, 6.928, -5.879], [1.973, 6.941, -5.9], [-1.96, 8.317, -3.921], [-5.881, 8.317, -3.921], [-1.96, 2.772, -3.921], [-3.921, 4.158, -3.921], [-3.921, 9.703, -3.921], [0.0, 4.158, -3.921], [-3.921, 5.545, -1.96], [0.0, 0.0, -1.96], [0.0, 5.545, -1.96], [-1.96, 6.931, -1.96], [-5.881, 6.931, -1.96], [1.96, 6.931, -1.96], [-1.96, 8.317, 0.0], [-5.881, 8.317, 0.0], [-1.96, 2.772, 0.0], [-3.921, 4.158, 0.0], [-3.921, 9.703, 0.0], [0.0, 4.158, 0.0], [-3.921, 5.545, 1.96], [-7.841, 5.545, 1.96], [0.0, 5.545, 1.96], [-1.96, 6.931, 1.96], [-5.881, 6.931, 1.96], [1.96, 6.931, 1.96], [-1.96, 8.317, 3.921], [1.96, 2.772, 3.921], [-1.96, 2.772, 3.921], [-3.921, 4.158, 3.921], [-3.921, 9.703, 3.921], [0.0, 4.158, 3.921], [-3.947, 5.51, 5.894], [-7.847, 5.549, 5.868], [0.017, 5.564, 5.884], [-1.982, 6.899, 5.885], [-5.884, 6.926, 5.882], [1.976, 6.96, 5.889], [-3.921, 9.653, 7.782], [-3.972, 4.074, 7.828], [-1.91, 2.85, 7.817], [0.052, 4.222, 7.865], [-5.896, 8.315, 7.842], [-2.004, 8.232, 7.874], [-3.95, 11.032, 9.724], [-4.033, 5.38, 9.803], [-1.879, 1.536, 9.778], [0.088, 5.673, 9.794], [-5.886, 6.928, 9.794], [-2.069, 6.792, 9.822], [-0.07, 1.538, 11.444], [-3.856, 10.21, 11.965], [-4.101, 4.302, 12.007], [0.191, 5.212, 12.134], [-1.84, 2.69, 12.16], [-5.786, 7.606, 12.146], [-2.162, 7.118, 12.212], [0.007, 7.6, 12.982], [-1.986, 4.864, 13.015], [-2.209, 9.189, 13.291], [2.34, 5.947, 13.398], [0.407, 3.15, 13.422], [-4.208, 6.491, 13.401], [-6.826, 6.165, 13.634], [-4.842, 8.976, 13.648], [0.062, 5.487, 14.506], [-1.911, 2.719, 14.49], [-3.932, 4.162, 14.505], [-1.954, 6.933, 14.516], [-0.266, 1.535, 15.146], [1.717, 4.336, 15.143], [-5.573, 5.324, 15.156], [0.031, 7.601, 15.241], [-1.941, 4.818, 15.254], [-3.605, 8.087, 15.179], [-5.86, 7.599, 15.764], [-3.9, 10.363, 15.762], [-1.618, 8.768, 16.249], [-3.57, 5.992, 16.27], [1.647, 6.438, 16.296], [-0.293, 3.654, 16.255], [-2.913, 3.436, 16.791], [-0.952, 6.202, 16.784], [-0.008, 1.377, 17.36], [1.952, 4.148, 17.361], [-5.823, 5.498, 17.355], [-3.859, 8.266, 17.374], [-3.893, 10.363, 18.143], [-5.855, 7.589, 18.144], [-1.615, 2.513, 18.219], [0.34, 5.278, 18.221], [-4.217, 4.352, 18.22], [-2.254, 7.112, 18.22], [0.012, 7.595, 18.783], [-1.943, 4.819, 18.804], [2.332, 5.954, 19.266], [0.378, 3.177, 19.27], [-2.256, 9.2, 19.216], [-4.224, 6.436, 19.233], [-6.812, 6.178, 19.692], [-4.86, 8.957, 19.695], [-3.965, 4.163, 20.406], [-1.999, 6.929, 20.401], [-1.899, 2.705, 20.387], [0.057, 5.464, 20.391], [0.005, 7.585, 21.129], [-1.958, 4.815, 21.166], [-5.599, 5.265, 21.28], [-3.621, 8.056, 21.268], [-0.276, 1.521, 21.188], [1.676, 4.292, 21.203], [-3.921, 10.315, 21.697], [-5.826, 7.533, 21.801], [-1.625, 8.703, 22.298], [-3.592, 5.967, 22.322], [1.622, 6.421, 22.212], [-0.305, 3.613, 22.242], [-2.947, 3.417, 22.634], [-0.96, 6.195, 22.649]]}}, {"contact_face": "(11-21)", "contact_strains_percent": [2.0, -4.5], "area_angstrom2": 87.0, "formula": "Ge51Ni72P30Si52", "electron_barrier_eV": 0.71, "hole_barrier_eV": 0.32, "interface_energy_J_per_m2": 0.68, "rough_electron_barriers_at_the_semiconductors_upper_and_lower_faces_from_the_field_in_its_middle_eV": [0.65, 0.78], "k_mesh": [4, 2, 1], "largest_force_eV_per_angstrom": 0.095, "relaxation_settled": true, "thickest_mixed_layer_angstrom": 0.9, "contact_atoms": 102, "contact_atoms_over_3.6_angstrom_from_the_semiconductors": 57, "structure_from_the_learned_potential": {"lattice_angstrom": [[3.921, 5.545, 0.0], [-11.762, 5.545, 0.0], [5.328, 0.052, 37.778]], "species": ["Ni", "Ni", "Ni", "Ni", "Ni", "Ni", "Ni", "Ni", "Ni", "Ni", "P", "P", "P", "P", "Ni", "P", "Ni", "Si", "Ni", "Ni", "Ni", "Ni", "Ni", "Ni", "Ni", "Ni", "Ni", "P", "Si", "Ni", "Ge", "Ge", "Si", "Ge", "Si", "Ge", "Ge", "Ge", "Si", "Si", "Si", "Si", "Ge", "Ge", "Si", "Si", "Ge", "Ge", "Si", "Ge", "Ge", "Si", "Si", "Si", "Si", "Si", "Ge", "Ge", "Ge", "Ge", "Si", "Si", "Si", "Si", "Ge", "Ge", "Ge", "Ge", "Si", "Si", "Si", "Si", "Ge", "Ge", "Ge", "Ge", "Si", "Si", "Si", "Si", "Ge", "Ge", "Ge", "Ge", "Si", "Si", "Si", "Si", "Ge", "Ge", "Ge", "Ge", "Si", "Si", "Si", "Si", "Ge", "Ge", "Ge", "Ge", "Si", "Si", "Si", "Si", "Ge", "Ge", "Ge", "Ge", "Si", "Ge", "Ge", "Ge", "Si", "Si", "Si", "Ge", "Ge", "Si", "Si", "Si", "Ge", "Ge", "Ge", "Si", "Si", "Ge", "Ge", "Si", "Ni", "Si", "Ge", "Si", "Ni", "Ni", "Ni", "Ni", "Ni", "Ni", "Ni", "Ni", "Ni", "Ni", "P", "P", "Ni", "P", "P", "Ni", "Ni", "P", "P", "Ni", "Ni", "Ni", "Ni", "Ni", "Ni", "Ni", "Ni", "Ni", "Ni", "P", "P", "P", "P", "P", "P", "Ni", "Ni", "Ni", "Ni", "Ni", "Ni", "Ni", "Ni", "Ni", "Ni", "Ni", "Ni", "P", "P", "P", "P", "P", "P", "Ni", "Ni", "Ni", "Ni", "Ni", "Ni", "Ni", "Ni", "Ni", "Ni", "Ni", "Ni", "P", "P", "P", "P", "P", "P", "Ni", "Ni"], "cartesian_positions_angstrom": [[-4.818, 5.631, -15.615], [2.029, 5.468, -15.653], [1.475, 2.984, -15.572], [-0.5, 4.67, -15.606], [-3.908, 8.116, -15.561], [-6.446, 7.499, -15.456], [-7.644, 9.718, -15.208], [-7.618, 5.157, -15.227], [-1.773, 2.427, -15.288], [-1.739, 6.92, -15.3], [-2.645, 4.581, -15.142], [-5.934, 3.689, -14.998], [0.012, 0.952, -14.97], [-8.456, 7.311, -14.766], [0.414, 6.462, -13.903], [0.981, 4.405, -13.832], [-5.548, 9.333, -13.696], [-5.131, 7.137, -13.556], [-3.332, 5.898, -13.579], [-3.854, 3.29, -13.58], [-9.9, 6.23, -13.337], [0.059, 2.451, -13.369], [-9.06, 8.751, -13.27], [2.797, 5.701, -13.26], [-3.2, 8.408, -13.225], [-5.802, 4.993, -13.196], [-1.37, 4.451, -13.056], [-1.475, 6.806, -12.947], [-2.087, 2.159, -12.557], [-7.066, 7.349, -12.478], [-7.996, 4.973, -12.245], [-7.317, 9.841, -12.125], [-10.096, 7.738, -11.632], [-3.669, 4.598, -11.699], [-5.619, 3.067, -11.587], [-0.313, 3.59, -11.135], [-6.024, 7.012, -10.135], [-1.846, 1.411, -10.06], [-7.796, 10.936, -9.922], [-7.815, 5.428, -9.842], [0.046, 5.578, -9.788], [-3.92, 5.821, -9.713], [-1.862, 7.08, -9.69], [-9.772, 6.734, -9.55], [-5.916, 8.246, -7.993], [-1.942, 2.773, -7.964], [-3.869, 4.246, -7.854], [-7.863, 9.649, -7.882], [1.931, 2.757, -7.775], [-7.86, 4.084, -7.858], [0.012, 4.197, -7.811], [-5.821, 2.851, -7.742], [-7.85, 5.519, -5.91], [-3.905, 5.575, -5.867], [-0.016, -0.02, -5.915], [0.018, 5.558, -5.856], [-5.894, 6.935, -5.938], [-1.931, 6.938, -5.849], [-9.812, 6.904, -5.847], [-1.953, 1.418, -5.931], [-5.881, 8.317, -3.921], [-5.881, 2.772, -3.921], [1.96, 2.772, -3.921], [-1.96, 2.772, -3.921], [-7.841, 4.158, -3.921], [-3.921, 4.158, -3.921], [-7.841, 9.703, -3.921], [0.0, 4.158, -3.921], [-7.841, 5.545, -1.96], [-3.921, 5.545, -1.96], [0.0, 0.0, -1.96], [0.0, 5.545, -1.96], [-5.881, 6.931, -1.96], [-1.96, 6.931, -1.96], [-9.802, 6.931, -1.96], [-1.96, 1.386, -1.96], [-5.881, 8.317, 0.0], [-5.881, 2.772, 0.0], [1.96, 2.772, 0.0], [-1.96, 2.772, 0.0], [-7.841, 4.158, 0.0], [-3.921, 4.158, 0.0], [-7.841, 9.703, 0.0], [0.0, 4.158, 0.0], [-7.841, 5.545, 1.96], [-3.921, 5.545, 1.96], [0.0, 0.0, 1.96], [0.0, 5.545, 1.96], [-5.881, 6.931, 1.96], [-1.96, 6.931, 1.96], [-9.802, 6.931, 1.96], [-1.96, 1.386, 1.96], [-5.881, 8.317, 3.921], [-5.881, 2.772, 3.921], [1.96, 2.772, 3.921], [-1.96, 2.772, 3.921], [-7.841, 4.158, 3.921], [-3.921, 4.158, 3.921], [-7.841, 9.703, 3.921], [0.0, 4.158, 3.921], [-7.831, 5.57, 5.857], [-3.926, 5.483, 5.922], [-0.001, 0.037, 5.848], [-0.014, 5.518, 5.955], [-5.853, 6.913, 5.825], [-1.981, 6.9, 5.891], [-9.799, 6.967, 5.917], [-1.975, 1.39, 5.901], [-5.85, 8.406, 7.675], [-3.96, 4.015, 7.877], [-7.83, 9.744, 7.781], [-7.804, 4.198, 7.813], [1.949, 2.844, 7.888], [-1.954, 2.72, 7.914], [-2.005, 8.214, 7.904], [-0.04, 4.168, 7.992], [-5.78, 6.956, 9.512], [-7.843, 5.786, 9.632], [-11.657, 5.608, 9.712], [-4.023, 5.377, 9.828], [-2.001, 6.661, 9.773], [-1.921, 1.298, 9.844], [-9.819, 7.119, 9.927], [0.17, 5.329, 10.166], [-5.441, 8.37, 11.376], [-7.373, 9.796, 11.628], [-7.665, 4.652, 11.664], [-2.808, 7.745, 11.785], [-0.828, 6.423, 11.929], [-2.614, 1.801, 12.119], [-4.391, 4.968, 12.271], [1.49, 2.359, 12.306], [0.902, 4.626, 12.353], [-4.844, 7.125, 13.098], [-5.229, 2.973, 13.355], [-8.643, 6.521, 13.268], [-11.109, 5.889, 13.305], [-2.781, 3.676, 13.379], [-5.322, 9.58, 13.404], [-8.65, 9.159, 13.437], [-0.578, 2.57, 13.477], [-6.505, 5.184, 13.648], [2.424, 5.85, 13.574], [-0.903, 4.86, 13.565], [-2.634, 6.28, 13.702], [-6.845, 7.552, 13.848], [-3.378, 8.483, 14.126], [-10.225, 7.683, 14.899], [-4.349, 4.904, 15.037], [-9.714, 5.546, 14.987], [-3.85, 2.752, 15.06], [1.054, 4.6, 15.046], [-6.735, 9.044, 15.486], [-0.81, 6.226, 15.422], [-2.141, 1.457, 15.413], [-4.838, 7.292, 15.593], [-8.018, 4.258, 15.666], [-7.956, 6.813, 15.866], [-2.134, 3.997, 15.952], [-5.882, 2.943, 15.991], [-0.004, 0.246, 15.936], [-8.853, 9.019, 15.946], [-2.886, 6.151, 16.116], [-0.298, 2.545, 15.938], [-6.156, 5.308, 16.125], [-5.256, 8.711, 17.273], [0.648, 5.883, 17.065], [-9.647, 5.3, 17.258], [-3.77, 2.474, 17.344], [-10.122, 7.736, 17.589], [-4.298, 4.912, 17.726], [-6.129, 6.688, 17.804], [-0.232, 3.889, 17.657], [2.313, 4.631, 17.691], [-3.54, 7.4, 17.8], [-7.376, 4.424, 18.174], [-1.494, 1.62, 18.0], [-7.303, 8.939, 18.199], [-1.456, 6.039, 18.026], [-8.231, 6.612, 18.296], [-2.318, 3.795, 18.346], [-11.512, 5.683, 18.273], [-5.608, 2.867, 18.407], [-4.65, 6.336, 19.494], [1.191, 3.568, 19.365], [-5.147, 8.467, 19.539], [0.676, 5.72, 19.438], [-9.591, 5.358, 19.864], [-3.804, 2.55, 19.988], [-5.547, 4.343, 20.023], [0.284, 1.551, 19.905], [-8.881, 7.824, 19.955], [-2.986, 5.032, 20.019], [-2.863, 7.593, 20.335], [2.956, 4.833, 20.284], [-6.706, 6.581, 20.432], [-0.904, 3.731, 20.275], [-7.638, 4.229, 20.567], [-1.815, 1.462, 20.513], [-7.019, 8.857, 20.55], [-1.14, 6.093, 20.621], [-4.137, 3.988, 21.798], [-10.016, 6.758, 21.609], [-4.547, 6.142, 21.798], [1.228, 3.344, 21.63]]}, "structure_relaxed_in_r2scan": {"lattice_angstrom": [[3.921, 5.545, 0.0], [-11.762, 5.545, 0.0], [5.328, 0.048, 37.749]], "species": ["Ni", "Ni", "Ni", "Ni", "Ni", "Ni", "Ni", "Ni", "Ni", "Ni", "P", "P", "P", "P", "Ni", "P", "Ni", "Si", "Ni", "Ni", "Ni", "Ni", "Ni", "Ni", "Ni", "Ni", "Ni", "P", "Si", "Ni", "Ge", "Ge", "Si", "Ge", "Si", "Ge", "Ge", "Ge", "Si", "Si", "Si", "Si", "Ge", "Ge", "Si", "Si", "Ge", "Ge", "Si", "Ge", "Ge", "Si", "Si", "Si", "Si", "Si", "Ge", "Ge", "Ge", "Ge", "Si", "Si", "Si", "Si", "Ge", "Ge", "Ge", "Ge", "Si", "Si", "Si", "Si", "Ge", "Ge", "Ge", "Ge", "Si", "Si", "Si", "Si", "Ge", "Ge", "Ge", "Ge", "Si", "Si", "Si", "Si", "Ge", "Ge", "Ge", "Ge", "Si", "Si", "Si", "Si", "Ge", "Ge", "Ge", "Ge", "Si", "Si", "Si", "Si", "Ge", "Ge", "Ge", "Ge", "Si", "Ge", "Ge", "Ge", "Si", "Si", "Si", "Ge", "Ge", "Si", "Si", "Si", "Ge", "Ge", "Ge", "Si", "Si", "Ge", "Ge", "Si", "Ni", "Si", "Ge", "Si", "Ni", "Ni", "Ni", "Ni", "Ni", "Ni", "Ni", "Ni", "Ni", "Ni", "P", "P", "Ni", "P", "P", "Ni", "Ni", "P", "P", "Ni", "Ni", "Ni", "Ni", "Ni", "Ni", "Ni", "Ni", "Ni", "Ni", "P", "P", "P", "P", "P", "P", "Ni", "Ni", "Ni", "Ni", "Ni", "Ni", "Ni", "Ni", "Ni", "Ni", "Ni", "Ni", "P", "P", "P", "P", "P", "P", "Ni", "Ni", "Ni", "Ni", "Ni", "Ni", "Ni", "Ni", "Ni", "Ni", "Ni", "Ni", "P", "P", "P", "P", "P", "P", "Ni", "Ni"], "cartesian_positions_angstrom": [[-4.699, 5.657, -15.688], [2.05, 5.473, -15.618], [1.555, 2.986, -15.548], [-0.452, 4.696, -15.649], [-3.89, 8.124, -15.584], [-6.402, 7.451, -15.384], [-7.629, 9.691, -15.214], [-7.617, 5.142, -15.223], [-1.71, 2.448, -15.323], [-1.708, 6.94, -15.255], [-2.584, 4.617, -15.142], [-5.893, 3.7, -15.012], [0.039, 0.928, -14.924], [-8.411, 7.298, -14.685], [0.442, 6.516, -13.889], [1.006, 4.432, -13.825], [-5.559, 9.351, -13.678], [-5.075, 7.17, -13.466], [-3.3, 5.879, -13.541], [-3.672, 3.375, -13.587], [-9.842, 6.231, -13.301], [0.12, 2.434, -13.38], [-9.077, 8.764, -13.228], [2.783, 5.735, -13.234], [-3.188, 8.427, -13.253], [-5.81, 5.054, -13.312], [-1.195, 4.504, -13.181], [-1.446, 6.815, -12.912], [-2.02, 2.22, -12.514], [-7.096, 7.326, -12.556], [-7.949, 4.935, -12.214], [-7.325, 9.835, -12.102], [-10.087, 7.738, -11.598], [-4.008, 4.634, -11.685], [-5.734, 3.012, -11.519], [-0.276, 3.638, -11.181], [-6.062, 7.074, -10.134], [-1.87, 1.376, -10.055], [-7.789, 10.914, -9.906], [-7.798, 5.431, -9.814], [0.006, 5.581, -9.745], [-3.985, 5.818, -9.683], [-1.928, 7.036, -9.651], [-9.768, 6.721, -9.536], [-5.938, 8.246, -7.962], [-1.966, 2.76, -7.957], [-3.906, 4.223, -7.855], [-7.872, 9.66, -7.854], [1.928, 2.755, -7.766], [-7.882, 4.077, -7.844], [-0.01, 4.168, -7.8], [-5.856, 2.83, -7.718], [-7.859, 5.516, -5.904], [-3.916, 5.562, -5.87], [-0.022, -0.012, -5.902], [0.007, 5.55, -5.853], [-5.903, 6.928, -5.926], [-1.943, 6.926, -5.837], [-9.816, 6.906, -5.843], [-1.964, 1.41, -5.927], [-5.881, 8.317, -3.921], [-5.881, 2.772, -3.921], [1.96, 2.772, -3.921], [-1.96, 2.772, -3.921], [-7.841, 4.158, -3.921], [-3.921, 4.158, -3.921], [-7.841, 9.703, -3.921], [0.0, 4.158, -3.921], [-7.841, 5.545, -1.96], [-3.921, 5.545, -1.96], [0.0, 0.0, -1.96], [0.0, 5.545, -1.96], [-5.881, 6.931, -1.96], [-1.96, 6.931, -1.96], [-9.802, 6.931, -1.96], [-1.96, 1.386, -1.96], [-5.881, 8.317, 0.0], [-5.881, 2.772, 0.0], [1.96, 2.772, 0.0], [-1.96, 2.772, 0.0], [-7.841, 4.158, 0.0], [-3.921, 4.158, 0.0], [-7.841, 9.703, 0.0], [0.0, 4.158, 0.0], [-7.841, 5.545, 1.96], [-3.921, 5.545, 1.96], [0.0, 0.0, 1.96], [0.0, 5.545, 1.96], [-5.881, 6.931, 1.96], [-1.96, 6.931, 1.96], [-9.802, 6.931, 1.96], [-1.96, 1.386, 1.96], [-5.881, 8.317, 3.921], [-5.881, 2.772, 3.921], [1.96, 2.772, 3.921], [-1.96, 2.772, 3.921], [-7.841, 4.158, 3.921], [-3.921, 4.158, 3.921], [-7.841, 9.703, 3.921], [0.0, 4.158, 3.921], [-7.818, 5.578, 5.855], [-3.929, 5.489, 5.92], [-0.001, 0.035, 5.846], [-0.019, 5.53, 5.939], [-5.846, 6.93, 5.83], [-1.987, 6.909, 5.893], [-9.796, 6.961, 5.905], [-1.974, 1.389, 5.893], [-5.848, 8.436, 7.664], [-3.957, 4.024, 7.872], [-7.84, 9.749, 7.778], [-7.798, 4.231, 7.826], [1.943, 2.843, 7.856], [-1.955, 2.722, 7.893], [-2.006, 8.232, 7.895], [-0.049, 4.172, 7.96], [-5.755, 7.011, 9.508], [-7.825, 5.852, 9.619], [-11.658, 5.602, 9.71], [-4.015, 5.4, 9.816], [-1.961, 6.641, 9.744], [-1.933, 1.296, 9.824], [-9.837, 7.142, 9.905], [0.196, 5.279, 10.144], [-5.254, 8.427, 11.339], [-7.329, 9.791, 11.619], [-7.833, 4.907, 11.749], [-2.823, 7.63, 11.792], [-0.81, 6.374, 11.918], [-2.585, 1.799, 12.103], [-4.406, 4.954, 12.258], [1.527, 2.35, 12.283], [0.924, 4.612, 12.333], [-4.843, 7.123, 13.096], [-5.275, 2.946, 13.312], [-8.634, 6.543, 13.336], [-11.104, 5.906, 13.306], [-2.788, 3.665, 13.362], [-5.471, 9.536, 13.414], [-8.616, 9.158, 13.425], [-0.596, 2.532, 13.474], [-6.489, 5.167, 13.637], [2.428, 5.831, 13.55], [-0.896, 4.833, 13.527], [-2.638, 6.218, 13.666], [-6.828, 7.58, 13.874], [-3.404, 8.483, 14.088], [-10.24, 7.685, 14.899], [-4.365, 4.886, 15.036], [-9.731, 5.548, 15.014], [-3.856, 2.739, 15.034], [1.029, 4.594, 15.031], [-6.739, 9.051, 15.556], [-0.804, 6.233, 15.379], [-2.16, 1.438, 15.403], [-4.882, 7.283, 15.59], [-8.03, 4.246, 15.649], [-7.967, 6.818, 15.907], [-2.147, 3.988, 15.956], [-5.895, 2.919, 15.945], [-0.015, 0.257, 15.974], [-8.874, 9.015, 15.925], [-2.896, 6.154, 16.081], [-0.314, 2.548, 15.915], [-6.169, 5.288, 16.134], [-5.248, 8.704, 17.278], [0.636, 5.863, 17.035], [-9.645, 5.28, 17.28], [-3.78, 2.443, 17.341], [-10.142, 7.72, 17.588], [-4.266, 4.902, 17.732], [-6.106, 6.68, 17.808], [-0.226, 3.888, 17.649], [2.3, 4.619, 17.68], [-3.548, 7.397, 17.772], [-7.358, 4.422, 18.172], [-1.463, 1.624, 17.987], [-7.296, 8.925, 18.206], [-1.488, 6.014, 17.969], [-8.22, 6.604, 18.286], [-2.316, 3.782, 18.338], [-11.517, 5.68, 18.277], [-5.614, 2.856, 18.394], [-4.618, 6.328, 19.498], [1.202, 3.56, 19.348], [-5.118, 8.452, 19.536], [0.674, 5.711, 19.383], [-9.544, 5.352, 19.878], [-3.842, 2.509, 19.982], [-5.522, 4.334, 20.012], [0.303, 1.547, 19.925], [-8.877, 7.811, 19.935], [-2.988, 4.997, 20.032], [-2.832, 7.573, 20.324], [3.003, 4.824, 20.22], [-6.683, 6.572, 20.416], [-0.87, 3.763, 20.284], [-7.604, 4.215, 20.577], [-1.813, 1.444, 20.488], [-7.0, 8.841, 20.53], [-1.128, 6.076, 20.632], [-4.135, 3.959, 21.802], [-9.976, 6.782, 21.623], [-4.531, 6.127, 21.803], [1.272, 3.352, 21.597]]}}, {"contact_face": "(11-21)", "contact_strains_percent": [2.0, -4.5], "area_angstrom2": 87.0, "formula": "Ge52Ni72P33Si54", "electron_barrier_eV": 0.62, "hole_barrier_eV": 0.41, "interface_energy_J_per_m2": 0.69, "k_mesh": [4, 2, 1], "largest_force_eV_per_angstrom": 0.056, "relaxation_settled": true, "thickest_mixed_layer_angstrom": 0.2, "contact_atoms": 105, "contact_atoms_over_3.6_angstrom_from_the_semiconductors": 68, "structure_from_the_learned_potential": {"lattice_angstrom": [[3.921, 5.545, 0.0], [-11.762, 5.545, 0.0], [-2.388, 3.883, 39.021]], "species": ["Ni", "Ni", "Ni", "Ni", "Ni", "Ni", "Ni", "Ni", "Ni", "Ni", "P", "P", "P", "P", "Ni", "P", "P", "Ni", "Ni", "Ni", "Ni", "Ni", "Ni", "Ni", "Ni", "Ni", "Ni", "Si", "P", "P", "Ni", "Si", "Ge", "Ge", "Si", "Si", "Si", "Ge", "Ge", "Ge", "Si", "Ge", "Si", "Ge", "Si", "Si", "Ge", "Si", "Ge", "Ge", "Si", "Si", "Si", "Ge", "Ge", "Si", "Si", "Si", "Si", "Ge", "Ge", "Ge", "Ge", "Si", "Si", "Si", "Si", "Ge", "Ge", "Ge", "Ge", "Si", "Si", "Si", "Si", "Ge", "Ge", "Ge", "Ge", "Si", "Si", "Si", "Si", "Ge", "Ge", "Ge", "Ge", "Si", "Si", "Si", "Si", "Ge", "Ge", "Ge", "Ge", "Si", "Si", "Si", "Si", "Ge", "Ge", "Ge", "Ge", "Si", "Si", "Si", "Si", "Ge", "Ge", "Ge", "Ge", "Ge", "Si", "Ge", "Ge", "Si", "Ge", "Si", "Si", "Ge", "Si", "Si", "Ge", "Si", "Si", "Ge", "Ge", "Ge", "Ge", "Si", "Ge", "Si", "Si", "Si", "Si", "Ge", "P", "Ni", "Ni", "Ni", "Ni", "Ni", "Ni", "Ni", "Ni", "Ni", "Ni", "Ni", "P", "Ni", "P", "P", "P", "Ni", "P", "Ni", "P", "Ni", "Ni", "Ni", "Ni", "Ni", "Ni", "Ni", "Ni", "Ni", "Ni", "P", "P", "P", "P", "P", "P", "Ni", "Ni", "Ni", "Ni", "Ni", "Ni", "Ni", "Ni", "Ni", "Ni", "Ni", "Ni", "P", "P", "P", "P", "P", "P", "Ni", "Ni", "Ni", "Ni", "Ni", "Ni", "Ni", "Ni", "Ni", "Ni", "Ni", "Ni", "P", "P", "P", "P", "P", "P", "Ni", "Ni"], "cartesian_positions_angstrom": [[-4.0, 4.662, -16.295], [-9.745, 7.356, -16.224], [0.196, 3.59, -16.208], [-6.514, 3.913, -16.287], [-5.929, 6.402, -16.185], [-0.638, 1.104, -16.094], [-2.765, 6.9, -16.03], [-2.701, 2.526, -15.976], [-8.605, 9.663, -15.848], [-8.672, 5.115, -15.688], [-1.852, 4.72, -15.666], [-4.453, 8.381, -15.656], [1.443, 5.6, -15.42], [-7.712, 7.648, -15.374], [-5.013, 2.744, -14.653], [0.45, 2.119, -14.436], [-5.405, 4.982, -14.471], [-10.874, 5.402, -14.242], [-1.163, 3.5, -14.003], [-4.482, 6.983, -13.975], [-0.371, 5.934, -13.873], [1.47, 4.087, -13.813], [-3.296, 4.789, -13.841], [-6.958, 6.327, -13.778], [-7.194, 3.744, -13.836], [-9.351, 7.245, -13.729], [-1.366, 1.021, -13.534], [-3.137, 2.386, -13.592], [-8.859, 5.179, -13.392], [-2.345, 6.921, -13.378], [-7.591, 8.695, -13.307], [-5.899, 7.736, -12.209], [-8.098, 10.561, -12.126], [0.039, 4.35, -11.923], [-9.497, 8.49, -11.867], [-2.079, 8.378, -11.675], [-1.694, 2.605, -11.712], [-3.837, 4.01, -11.674], [-4.283, 9.427, -11.512], [-5.924, 6.785, -9.959], [0.01, 5.602, -9.866], [-9.74, 7.081, -9.868], [-11.68, 5.659, -9.84], [-1.994, 6.926, -9.754], [-3.907, 5.477, -9.781], [-7.929, 5.511, -9.764], [-1.914, 1.381, -9.685], [-5.888, 8.224, -7.957], [-7.77, 9.714, -7.923], [0.011, 4.201, -7.886], [-9.772, 8.386, -7.87], [-1.98, 8.306, -7.804], [-1.947, 2.807, -7.79], [-3.935, 4.14, -7.799], [-7.884, 4.119, -7.82], [-7.862, 5.536, -5.882], [-3.936, 5.552, -5.867], [0.033, -0.009, -5.916], [0.009, 5.55, -5.891], [-5.9, 6.928, -5.912], [-1.963, 6.919, -5.86], [-9.791, 6.962, -5.907], [-1.935, 1.377, -5.869], [-5.881, 8.317, -3.921], [-5.881, 2.772, -3.921], [1.96, 2.772, -3.921], [-1.96, 2.772, -3.921], [-7.841, 4.158, -3.921], [-3.921, 4.158, -3.921], [-7.841, 9.703, -3.921], [0.0, 4.158, -3.921], [-7.841, 5.545, -1.96], [-3.921, 5.545, -1.96], [0.0, 0.0, -1.96], [0.0, 5.545, -1.96], [-5.881, 6.931, -1.96], [-1.96, 6.931, -1.96], [-9.802, 6.931, -1.96], [-1.96, 1.386, -1.96], [-5.881, 8.317, 0.0], [-5.881, 2.772, 0.0], [1.96, 2.772, 0.0], [-1.96, 2.772, 0.0], [-7.841, 4.158, 0.0], [-3.921, 4.158, 0.0], [-7.841, 9.703, 0.0], [0.0, 4.158, 0.0], [-7.841, 5.545, 1.96], [-3.921, 5.545, 1.96], [0.0, 0.0, 1.96], [0.0, 5.545, 1.96], [-5.881, 6.931, 1.96], [-1.96, 6.931, 1.96], [-9.802, 6.931, 1.96], [-1.96, 1.386, 1.96], [-5.881, 8.317, 3.921], [-5.881, 2.772, 3.921], [1.96, 2.772, 3.921], [-1.96, 2.772, 3.921], [-7.841, 4.158, 3.921], [-3.921, 4.158, 3.921], [-7.841, 9.703, 3.921], [0.0, 4.158, 3.921], [-7.853, 5.57, 5.852], [-3.934, 5.55, 5.877], [-0.008, 0.0, 5.884], [0.017, 5.503, 5.939], [-5.886, 6.946, 5.892], [-1.946, 6.895, 5.846], [-9.813, 6.947, 5.908], [-1.968, 1.391, 5.901], [-7.839, 4.159, 7.77], [-5.902, 2.778, 7.748], [-7.837, 9.7, 7.844], [-3.961, 4.176, 7.844], [-1.996, 2.802, 7.862], [0.016, 4.097, 7.946], [-5.875, 8.315, 7.877], [-9.771, 8.272, 7.936], [-1.996, 6.868, 9.616], [-0.041, 0.088, 9.738], [-7.742, 5.512, 9.73], [-2.037, 1.415, 9.794], [-3.953, 5.532, 9.835], [-0.037, 5.553, 9.892], [-9.723, 6.838, 9.894], [-5.87, 6.996, 9.901], [-7.7, 3.921, 11.532], [-7.992, 9.882, 11.692], [-1.747, 7.942, 11.716], [-3.933, 4.128, 11.8], [-5.976, 8.509, 11.866], [-9.407, 7.96, 12.034], [-2.125, 2.156, 12.116], [-0.242, 5.922, 12.272], [0.066, 3.039, 12.388], [-6.961, 5.441, 13.263], [-0.57, 0.637, 13.45], [-6.462, 3.334, 13.654], [-2.606, 3.887, 13.713], [-1.874, 6.521, 13.759], [-8.575, 6.765, 13.82], [-6.091, 7.41, 13.796], [-4.8, 5.205, 13.894], [-7.811, 9.342, 14.005], [-0.103, 4.624, 14.037], [0.994, 6.872, 14.085], [-4.823, 9.682, 14.244], [-3.996, 7.374, 14.304], [1.152, 2.409, 14.413], [-10.425, 5.69, 14.397], [1.992, 4.818, 14.526], [-4.487, 2.957, 14.529], [-1.136, 2.792, 15.523], [-1.654, 4.946, 15.506], [-6.931, 5.629, 15.585], [-7.466, 7.787, 15.56], [-3.263, 6.303, 16.064], [-0.59, 0.44, 16.07], [-0.675, 6.959, 16.121], [-6.542, 9.841, 16.158], [-6.313, 3.278, 16.164], [-9.156, 9.085, 16.206], [-9.244, 6.53, 16.41], [-3.406, 3.737, 16.38], [-5.349, 7.611, 16.367], [0.439, 4.739, 16.552], [-2.512, 1.564, 16.668], [-8.353, 4.314, 16.634], [0.702, 2.474, 16.666], [-5.106, 5.278, 16.737], [-2.118, 7.338, 17.829], [-8.012, 10.124, 17.836], [-1.689, 5.19, 17.844], [-7.502, 7.973, 17.823], [-1.184, 2.777, 18.261], [-7.003, 5.538, 18.245], [-5.133, 3.823, 18.4], [-11.048, 6.614, 18.323], [2.038, 5.855, 18.326], [-3.82, 8.641, 18.345], [-3.937, 6.1, 18.642], [1.985, 3.31, 18.763], [-0.084, 7.113, 18.811], [-5.952, 9.918, 18.75], [-3.064, 3.921, 18.982], [-8.949, 6.683, 18.87], [0.168, 4.807, 18.922], [-5.673, 7.604, 18.902], [-6.612, 4.133, 20.072], [-0.765, 1.41, 20.024], [-2.233, 7.537, 20.13], [-8.116, 10.373, 20.111], [-1.749, 5.123, 20.585], [-7.63, 7.922, 20.45], [-5.721, 6.157, 20.52], [0.112, 3.418, 20.619], [-2.435, 2.686, 20.64], [-8.299, 5.435, 20.525], [-4.485, 8.431, 20.933], [1.32, 5.692, 20.801], [-4.566, 3.948, 21.048], [-10.448, 6.726, 20.943], [-3.645, 6.229, 21.205], [2.197, 3.568, 21.19], [-0.383, 7.182, 21.218], [-6.253, 9.963, 21.108], [-7.209, 6.512, 22.172], [-1.331, 3.695, 22.4], [-6.685, 4.372, 22.418], [-0.866, 1.568, 22.308]]}, "structure_relaxed_in_r2scan": {"lattice_angstrom": [[3.921, 5.545, 0.0], [-11.762, 5.545, 0.0], [-2.41, 3.9, 39.01]], "species": ["Ni", "Ni", "Ni", "Ni", "Ni", "Ni", "Ni", "Ni", "Ni", "Ni", "P", "P", "P", "P", "Ni", "P", "P", "Ni", "Ni", "Ni", "Ni", "Ni", "Ni", "Ni", "Ni", "Ni", "Ni", "Si", "P", "P", "Ni", "Si", "Ge", "Ge", "Si", "Si", "Si", "Ge", "Ge", "Ge", "Si", "Ge", "Si", "Ge", "Si", "Si", "Ge", "Si", "Ge", "Ge", "Si", "Si", "Si", "Ge", "Ge", "Si", "Si", "Si", "Si", "Ge", "Ge", "Ge", "Ge", "Si", "Si", "Si", "Si", "Ge", "Ge", "Ge", "Ge", "Si", "Si", "Si", "Si", "Ge", "Ge", "Ge", "Ge", "Si", "Si", "Si", "Si", "Ge", "Ge", "Ge", "Ge", "Si", "Si", "Si", "Si", "Ge", "Ge", "Ge", "Ge", "Si", "Si", "Si", "Si", "Ge", "Ge", "Ge", "Ge", "Si", "Si", "Si", "Si", "Ge", "Ge", "Ge", "Ge", "Ge", "Si", "Ge", "Ge", "Si", "Ge", "Si", "Si", "Ge", "Si", "Si", "Ge", "Si", "Si", "Ge", "Ge", "Ge", "Ge", "Si", "Ge", "Si", "Si", "Si", "Si", "Ge", "P", "Ni", "Ni", "Ni", "Ni", "Ni", "Ni", "Ni", "Ni", "Ni", "Ni", "Ni", "P", "Ni", "P", "P", "P", "Ni", "P", "Ni", "P", "Ni", "Ni", "Ni", "Ni", "Ni", "Ni", "Ni", "Ni", "Ni", "Ni", "P", "P", "P", "P", "P", "P", "Ni", "Ni", "Ni", "Ni", "Ni", "Ni", "Ni", "Ni", "Ni", "Ni", "Ni", "Ni", "P", "P", "P", "P", "P", "P", "Ni", "Ni", "Ni", "Ni", "Ni", "Ni", "Ni", "Ni", "Ni", "Ni", "Ni", "Ni", "P", "P", "P", "P", "P", "P", "Ni", "Ni"], "cartesian_positions_angstrom": [[-3.994, 4.662, -16.27], [-9.773, 7.35, -16.24], [0.138, 3.576, -16.273], [-6.511, 3.918, -16.284], [-5.878, 6.401, -16.217], [-0.634, 1.096, -16.096], [-2.752, 6.904, -15.991], [-2.698, 2.505, -15.957], [-8.598, 9.638, -15.838], [-8.676, 5.132, -15.701], [-1.851, 4.714, -15.641], [-4.467, 8.398, -15.65], [1.437, 5.602, -15.419], [-7.704, 7.607, -15.398], [-4.988, 2.778, -14.628], [0.464, 2.157, -14.453], [-5.416, 4.996, -14.448], [-10.878, 5.429, -14.244], [-1.141, 3.528, -13.969], [-4.497, 7.0, -13.979], [-0.387, 5.97, -13.9], [1.455, 4.124, -13.775], [-3.309, 4.787, -13.817], [-6.957, 6.334, -13.752], [-7.222, 3.75, -13.852], [-9.344, 7.258, -13.768], [-1.33, 1.057, -13.544], [-3.12, 2.405, -13.561], [-8.876, 5.186, -13.394], [-2.358, 6.959, -13.37], [-7.591, 8.705, -13.32], [-5.897, 7.77, -12.182], [-8.13, 10.562, -12.13], [0.02, 4.383, -11.912], [-9.483, 8.451, -11.886], [-2.099, 8.35, -11.611], [-1.674, 2.599, -11.688], [-3.861, 3.98, -11.662], [-4.286, 9.441, -11.499], [-5.925, 6.778, -9.948], [0.01, 5.597, -9.832], [-9.745, 7.076, -9.865], [-11.686, 5.643, -9.826], [-2.001, 6.917, -9.708], [-3.905, 5.466, -9.765], [-7.923, 5.504, -9.742], [-1.917, 1.369, -9.664], [-5.888, 8.214, -7.941], [-7.768, 9.704, -7.912], [0.01, 4.186, -7.876], [-9.769, 8.377, -7.865], [-1.985, 8.307, -7.78], [-1.953, 2.804, -7.782], [-3.939, 4.135, -7.791], [-7.891, 4.114, -7.808], [-7.863, 5.531, -5.876], [-3.935, 5.547, -5.864], [0.033, -0.011, -5.916], [0.008, 5.548, -5.891], [-5.901, 6.92, -5.906], [-1.965, 6.917, -5.85], [-9.791, 6.959, -5.904], [-1.936, 1.375, -5.867], [-5.881, 8.317, -3.921], [-5.881, 2.772, -3.921], [1.96, 2.772, -3.921], [-1.96, 2.772, -3.921], [-7.841, 4.158, -3.921], [-3.921, 4.158, -3.921], [-7.841, 9.703, -3.921], [0.0, 4.158, -3.921], [-7.841, 5.545, -1.96], [-3.921, 5.545, -1.96], [0.0, 0.0, -1.96], [0.0, 5.545, -1.96], [-5.881, 6.931, -1.96], [-1.96, 6.931, -1.96], [-9.802, 6.931, -1.96], [-1.96, 1.386, -1.96], [-5.881, 8.317, 0.0], [-5.881, 2.772, 0.0], [1.96, 2.772, 0.0], [-1.96, 2.772, 0.0], [-7.841, 4.158, 0.0], [-3.921, 4.158, 0.0], [-7.841, 9.703, 0.0], [0.0, 4.158, 0.0], [-7.841, 5.545, 1.96], [-3.921, 5.545, 1.96], [0.0, 0.0, 1.96], [0.0, 5.545, 1.96], [-5.881, 6.931, 1.96], [-1.96, 6.931, 1.96], [-9.802, 6.931, 1.96], [-1.96, 1.386, 1.96], [-5.881, 8.317, 3.921], [-5.881, 2.772, 3.921], [1.96, 2.772, 3.921], [-1.96, 2.772, 3.921], [-7.841, 4.158, 3.921], [-3.921, 4.158, 3.921], [-7.841, 9.703, 3.921], [0.0, 4.158, 3.921], [-7.847, 5.568, 5.847], [-3.932, 5.553, 5.876], [-0.003, 0.001, 5.886], [0.018, 5.506, 5.934], [-5.883, 6.95, 5.893], [-1.943, 6.896, 5.846], [-9.806, 6.945, 5.905], [-1.965, 1.394, 5.901], [-7.832, 4.157, 7.759], [-5.897, 2.78, 7.742], [-7.839, 9.713, 7.85], [-3.954, 4.178, 7.836], [-1.985, 2.81, 7.851], [0.026, 4.096, 7.928], [-5.877, 8.329, 7.873], [-9.761, 8.272, 7.924], [-1.995, 6.868, 9.601], [-0.035, 0.098, 9.742], [-7.724, 5.512, 9.704], [-2.027, 1.438, 9.794], [-3.957, 5.547, 9.811], [-0.023, 5.56, 9.855], [-9.711, 6.838, 9.881], [-5.873, 7.016, 9.897], [-7.685, 3.921, 11.5], [-7.974, 9.878, 11.691], [-1.711, 7.929, 11.697], [-3.922, 4.146, 11.795], [-5.962, 8.523, 11.857], [-9.388, 7.966, 12.01], [-2.107, 2.141, 12.136], [-0.22, 5.898, 12.241], [0.101, 2.982, 12.406], [-6.965, 5.43, 13.255], [-0.563, 0.632, 13.453], [-6.448, 3.307, 13.594], [-2.608, 3.885, 13.691], [-1.878, 6.487, 13.742], [-8.569, 6.756, 13.807], [-6.077, 7.4, 13.795], [-4.783, 5.197, 13.907], [-7.796, 9.331, 14.012], [-0.09, 4.622, 14.023], [1.004, 6.88, 14.126], [-4.793, 9.66, 14.303], [-3.99, 7.381, 14.297], [1.164, 2.381, 14.452], [-10.405, 5.667, 14.395], [1.995, 4.808, 14.511], [-4.493, 2.954, 14.522], [-1.121, 2.805, 15.528], [-1.659, 4.93, 15.48], [-6.912, 5.634, 15.579], [-7.468, 7.777, 15.553], [-3.252, 6.294, 16.051], [-0.554, 0.449, 16.084], [-0.691, 6.946, 16.102], [-6.557, 9.816, 16.174], [-6.294, 3.266, 16.134], [-9.148, 9.093, 16.208], [-9.241, 6.528, 16.434], [-3.401, 3.715, 16.398], [-5.335, 7.596, 16.393], [0.437, 4.741, 16.546], [-2.511, 1.539, 16.614], [-8.351, 4.318, 16.611], [0.716, 2.467, 16.669], [-5.094, 5.263, 16.72], [-2.124, 7.336, 17.804], [-8.02, 10.118, 17.844], [-1.703, 5.192, 17.817], [-7.5, 7.976, 17.821], [-1.164, 2.794, 18.258], [-7.017, 5.543, 18.225], [-5.164, 3.823, 18.4], [-11.066, 6.607, 18.332], [2.033, 5.865, 18.312], [-3.813, 8.637, 18.316], [-3.948, 6.09, 18.658], [1.973, 3.31, 18.789], [-0.082, 7.129, 18.763], [-5.953, 9.913, 18.775], [-3.082, 3.918, 18.966], [-8.952, 6.688, 18.873], [0.152, 4.811, 18.912], [-5.669, 7.602, 18.897], [-6.64, 4.132, 20.065], [-0.784, 1.429, 20.01], [-2.246, 7.544, 20.081], [-8.127, 10.392, 20.105], [-1.75, 5.14, 20.561], [-7.592, 7.938, 20.436], [-5.755, 6.148, 20.523], [0.08, 3.438, 20.634], [-2.456, 2.7, 20.629], [-8.306, 5.452, 20.542], [-4.519, 8.44, 20.894], [1.292, 5.697, 20.78], [-4.592, 3.944, 21.056], [-10.441, 6.774, 20.895], [-3.663, 6.236, 21.19], [2.186, 3.573, 21.172], [-0.408, 7.187, 21.196], [-6.27, 9.995, 21.137], [-7.225, 6.531, 22.192], [-1.37, 3.692, 22.41], [-6.712, 4.37, 22.383], [-0.89, 1.567, 22.258]]}}, {"contact_face": "(10-11)", "contact_strains_percent": [-2.7, -4.6], "area_angstrom2": 65.2, "formula": "Ge39Ni56P24Si39", "electron_barrier_eV": 0.71, "hole_barrier_eV": 0.32, "interface_energy_J_per_m2": 0.54, "k_mesh": [6, 2, 1], "largest_force_eV_per_angstrom": 0.071, "relaxation_settled": true, "thickest_mixed_layer_angstrom": 0.0, "contact_atoms": 80, "contact_atoms_over_3.6_angstrom_from_the_semiconductors": 47, "structure_from_the_learned_potential": {"lattice_angstrom": [[0.0, 5.545, 0.0], [-11.762, 0.0, 0.0], [4.99, -0.055, 38.693]], "species": ["Ni", "Ni", "Ni", "Ni", "Ni", "Ni", "P", "P", "Ni", "P", "P", "Ni", "P", "P", "Ni", "Ni", "Ni", "Ni", "Ni", "Ni", "Ni", "Ni", "Ni", "Si", "Si", "Si", "Ge", "Ge", "Ge", "Si", "Ge", "Ge", "Si", "Si", "Ge", "Si", "Ge", "Si", "Ge", "Ge", "Si", "Si", "Si", "Si", "Ge", "Ge", "Ge", "Si", "Si", "Si", "Ge", "Ge", "Ge", "Si", "Si", "Si", "Ge", "Ge", "Ge", "Si", "Si", "Si", "Ge", "Ge", "Ge", "Si", "Si", "Si", "Ge", "Ge", "Ge", "Si", "Si", "Si", "Ge", "Ge", "Ge", "Si", "Si", "Si", "Ge", "Ge", "Ge", "Si", "Ge", "Ge", "Ge", "Si", "Si", "Ge", "Si", "Si", "Si", "Ge", "Ge", "Ge", "Ge", "Si", "Si", "Ge", "Si", "Ni", "Ni", "Ni", "Ni", "Ni", "Ni", "Ni", "Ni", "Ni", "P", "P", "Ni", "P", "P", "Ni", "P", "P", "Ni", "Ni", "Ni", "Ni", "Ni", "Ni", "Ni", "Ni", "Ni", "Ni", "P", "P", "P", "P", "Ni", "Ni", "P", "P", "Ni", "Ni", "Ni", "Ni", "Ni", "Ni", "Ni", "Ni", "Ni", "Ni", "P", "P", "P", "P", "Ni", "Ni", "P", "P", "Ni", "Ni", "Ni", "Ni"], "cartesian_positions_angstrom": [[-8.615, 3.698, -16.368], [-2.714, 0.879, -16.337], [-0.258, 0.56, -16.013], [-6.127, 3.443, -15.966], [-3.799, 4.287, -15.614], [-9.795, 1.617, -15.557], [-10.029, 5.02, -15.408], [-4.134, 2.19, -15.391], [-7.769, 5.591, -14.883], [-7.783, 2.292, -14.894], [-1.867, 4.939, -14.862], [-1.994, 2.675, -14.53], [-11.601, 1.986, -14.281], [-5.405, 4.972, -14.28], [-11.712, 4.132, -14.306], [-5.844, 1.504, -14.214], [-9.302, 3.659, -13.768], [-3.506, 0.601, -13.731], [-6.846, 3.718, -13.389], [-4.288, 3.182, -13.212], [-10.302, 0.481, -13.204], [-1.128, 0.588, -13.13], [-8.061, 1.666, -12.823], [-8.275, 5.053, -12.262], [-2.494, 2.187, -12.198], [-5.951, 2.242, -12.009], [-2.922, 4.658, -11.904], [-11.604, 4.457, -11.864], [-10.08, 2.385, -11.807], [-7.905, 5.491, -9.93], [-5.852, 1.231, -9.851], [-1.97, 1.484, -9.839], [-3.802, 5.499, -9.813], [-0.004, 0.067, -9.739], [-9.793, 1.389, -9.59], [-5.87, 2.72, -7.925], [-7.818, 4.14, -7.912], [-1.952, 2.796, -7.843], [-3.917, 4.129, -7.856], [-0.023, 4.195, -7.806], [-9.81, 2.839, -7.752], [-0.005, 0.025, -5.855], [-7.818, -0.017, -5.916], [-3.932, -0.011, -5.894], [-1.972, 1.387, -5.89], [-9.784, 1.378, -5.858], [-5.876, 1.396, -5.904], [-9.802, 2.772, -3.921], [-5.881, 2.772, -3.921], [-1.96, 2.772, -3.921], [0.0, 4.158, -3.921], [-7.841, 4.158, -3.921], [-3.921, 4.158, -3.921], [-7.841, 0.0, -1.96], [-3.921, 0.0, -1.96], [0.0, 0.0, -1.96], [-9.802, 1.386, -1.96], [-5.881, 1.386, -1.96], [-1.96, 1.386, -1.96], [-5.881, 2.772, 0.0], [-1.96, 2.772, 0.0], [-9.802, 2.772, 0.0], [-7.841, 4.158, 0.0], [-3.921, 4.158, 0.0], [0.0, 4.158, 0.0], [-3.921, 0.0, 1.96], [0.0, 0.0, 1.96], [-7.841, 0.0, 1.96], [-5.881, 1.386, 1.96], [-1.96, 1.386, 1.96], [-9.802, 1.386, 1.96], [-1.96, 2.772, 3.921], [-9.802, 2.772, 3.921], [-5.881, 2.772, 3.921], [-3.921, 4.158, 3.921], [0.0, 4.158, 3.921], [-7.841, 4.158, 3.921], [0.002, -0.013, 5.896], [-7.861, -0.01, 5.9], [-3.916, 0.02, 5.859], [-1.953, 1.39, 5.895], [-9.809, 1.39, 5.901], [-5.888, 1.379, 5.867], [-5.862, 2.829, 7.774], [-11.773, 4.121, 7.854], [-3.902, 4.202, 7.819], [-7.858, 4.121, 7.865], [-1.982, 2.788, 7.86], [-9.821, 2.719, 7.917], [-5.881, 1.444, 9.676], [-3.937, 0.053, 9.773], [-0.116, 5.482, 9.816], [-7.774, 5.512, 9.825], [-9.833, 1.227, 9.84], [-1.958, 1.456, 9.853], [-4.124, 4.358, 11.859], [-0.985, 4.617, 11.903], [-5.606, 2.325, 11.91], [-9.72, 2.197, 12.023], [-7.418, 4.975, 12.155], [-1.423, 2.147, 12.203], [-7.597, 1.629, 12.853], [-2.794, 0.516, 13.097], [-5.361, 0.455, 13.195], [-11.39, 3.137, 13.218], [-8.84, 3.661, 13.422], [-0.42, 0.556, 13.736], [-6.366, 3.592, 13.776], [-9.844, 1.455, 14.22], [-3.976, 4.079, 14.31], [-4.079, 1.931, 14.268], [-10.278, 4.924, 14.292], [-1.932, 2.624, 14.525], [-2.06, 4.893, 14.854], [-7.91, 2.234, 14.921], [-7.962, 5.538, 14.983], [-11.556, 2.143, 15.395], [-5.662, 4.969, 15.411], [-5.89, 1.565, 15.558], [-0.129, 4.24, 15.615], [-9.563, 3.387, 15.988], [-3.668, 0.508, 16.006], [-1.216, 0.83, 16.337], [-7.066, 3.64, 16.382], [-10.456, 0.553, 16.719], [-4.592, 3.438, 16.83], [-8.156, 1.495, 17.128], [-2.259, 4.224, 17.134], [-8.483, 4.945, 17.361], [-2.631, 2.125, 17.345], [-6.179, 2.206, 17.838], [-0.319, 4.964, 17.847], [-6.15, 5.534, 17.795], [-0.282, 2.726, 17.782], [-9.824, 2.161, 18.358], [-3.894, 4.938, 18.412], [-10.138, 4.257, 18.62], [-4.25, 1.487, 18.656], [-7.831, 3.36, 18.938], [-1.941, 0.599, 18.973], [-5.345, 3.646, 19.353], [-11.234, 0.858, 19.35], [-8.757, 0.599, 19.72], [-2.862, 3.353, 19.765], [-6.445, 1.486, 20.049], [-0.562, 4.25, 20.072], [-6.798, 4.938, 20.292], [-0.883, 2.153, 20.355], [-4.51, 2.203, 20.864], [-10.381, 4.96, 20.845], [-4.541, 5.532, 20.912], [-10.416, 2.722, 20.91], [-8.073, 2.123, 21.35], [-2.209, 4.938, 21.343], [-8.44, 4.222, 21.555], [-2.542, 1.486, 21.606], [-6.106, 3.429, 21.872], [-0.244, 0.542, 21.984]]}, "structure_relaxed_in_r2scan": {"lattice_angstrom": [[0.0, 5.545, 0.0], [-11.762, 0.0, 0.0], [4.987, -0.033, 38.655]], "species": ["Ni", "Ni", "Ni", "Ni", "Ni", "Ni", "P", "P", "Ni", "P", "P", "Ni", "P", "P", "Ni", "Ni", "Ni", "Ni", "Ni", "Ni", "Ni", "Ni", "Ni", "Si", "Si", "Si", "Ge", "Ge", "Ge", "Si", "Ge", "Ge", "Si", "Si", "Ge", "Si", "Ge", "Si", "Ge", "Ge", "Si", "Si", "Si", "Si", "Ge", "Ge", "Ge", "Si", "Si", "Si", "Ge", "Ge", "Ge", "Si", "Si", "Si", "Ge", "Ge", "Ge", "Si", "Si", "Si", "Ge", "Ge", "Ge", "Si", "Si", "Si", "Ge", "Ge", "Ge", "Si", "Si", "Si", "Ge", "Ge", "Ge", "Si", "Si", "Si", "Ge", "Ge", "Ge", "Si", "Ge", "Ge", "Ge", "Si", "Si", "Ge", "Si", "Si", "Si", "Ge", "Ge", "Ge", "Ge", "Si", "Si", "Ge", "Si", "Ni", "Ni", "Ni", "Ni", "Ni", "Ni", "Ni", "Ni", "Ni", "P", "P", "Ni", "P", "P", "Ni", "P", "P", "Ni", "Ni", "Ni", "Ni", "Ni", "Ni", "Ni", "Ni", "Ni", "Ni", "P", "P", "P", "P", "Ni", "Ni", "P", "P", "Ni", "Ni", "Ni", "Ni", "Ni", "Ni", "Ni", "Ni", "Ni", "Ni", "P", "P", "P", "P", "Ni", "Ni", "P", "P", "Ni", "Ni", "Ni", "Ni"], "cartesian_positions_angstrom": [[-8.622, 3.679, -16.335], [-2.72, 0.88, -16.31], [-0.242, 0.553, -16.061], [-6.118, 3.396, -15.972], [-3.8, 4.276, -15.611], [-9.779, 1.571, -15.576], [-10.038, 5.002, -15.384], [-4.137, 2.184, -15.343], [-7.8, 5.572, -14.839], [-7.789, 2.268, -14.863], [-1.868, 4.954, -14.86], [-2.007, 2.707, -14.524], [-11.577, 2.013, -14.346], [-5.417, 4.959, -14.282], [-11.728, 4.147, -14.291], [-5.852, 1.487, -14.192], [-9.334, 3.623, -13.747], [-3.493, 0.585, -13.715], [-6.857, 3.698, -13.394], [-4.286, 3.175, -13.208], [-10.304, 0.49, -13.211], [-1.1, 0.639, -13.166], [-8.07, 1.655, -12.786], [-8.269, 5.034, -12.256], [-2.464, 2.197, -12.18], [-5.923, 2.241, -12.0], [-2.904, 4.643, -11.88], [-11.699, 4.473, -11.862], [-10.154, 2.412, -11.808], [-7.903, 5.485, -9.918], [-5.855, 1.246, -9.832], [-1.98, 1.497, -9.836], [-3.806, 5.498, -9.802], [0.002, 0.083, -9.74], [-9.775, 1.41, -9.609], [-5.871, 2.723, -7.901], [-7.818, 4.142, -7.898], [-1.949, 2.806, -7.839], [-3.92, 4.131, -7.849], [-0.013, 4.202, -7.814], [-9.806, 2.835, -7.746], [-0.002, 0.022, -5.858], [-7.818, -0.014, -5.911], [-3.93, -0.008, -5.893], [-1.967, 1.387, -5.892], [-9.787, 1.377, -5.855], [-5.877, 1.393, -5.896], [-9.802, 2.772, -3.921], [-5.881, 2.772, -3.921], [-1.96, 2.772, -3.921], [0.0, 4.158, -3.921], [-7.841, 4.158, -3.921], [-3.921, 4.158, -3.921], [-7.841, 0.0, -1.96], [-3.921, 0.0, -1.96], [0.0, 0.0, -1.96], [-9.802, 1.386, -1.96], [-5.881, 1.386, -1.96], [-1.96, 1.386, -1.96], [-5.881, 2.772, 0.0], [-1.96, 2.772, 0.0], [-9.802, 2.772, 0.0], [-7.841, 4.158, 0.0], [-3.921, 4.158, 0.0], [0.0, 4.158, 0.0], [-3.921, 0.0, 1.96], [0.0, 0.0, 1.96], [-7.841, 0.0, 1.96], [-5.881, 1.386, 1.96], [-1.96, 1.386, 1.96], [-9.802, 1.386, 1.96], [-1.96, 2.772, 3.921], [-9.802, 2.772, 3.921], [-5.881, 2.772, 3.921], [-3.921, 4.158, 3.921], [0.0, 4.158, 3.921], [-7.841, 4.158, 3.921], [0.003, -0.01, 5.896], [-7.86, -0.009, 5.897], [-3.916, 0.019, 5.861], [-1.957, 1.392, 5.898], [-9.809, 1.389, 5.896], [-5.889, 1.379, 5.866], [-5.863, 2.826, 7.77], [-11.769, 4.128, 7.852], [-3.911, 4.211, 7.825], [-7.857, 4.129, 7.858], [-1.98, 2.8, 7.858], [-9.817, 2.726, 7.898], [-5.897, 1.463, 9.694], [-3.943, 0.069, 9.774], [-0.112, 5.485, 9.811], [-7.775, 5.512, 9.82], [-9.832, 1.25, 9.83], [-1.95, 1.471, 9.852], [-4.032, 4.372, 11.86], [-1.005, 4.609, 11.887], [-5.551, 2.346, 11.907], [-9.743, 2.197, 12.025], [-7.423, 4.961, 12.158], [-1.458, 2.166, 12.19], [-7.588, 1.622, 12.825], [-2.816, 0.564, 13.14], [-5.353, 0.472, 13.2], [-11.394, 3.13, 13.221], [-8.827, 3.643, 13.441], [-0.43, 0.55, 13.729], [-6.324, 3.547, 13.761], [-9.834, 1.443, 14.213], [-3.955, 4.099, 14.302], [-4.099, 1.96, 14.336], [-10.272, 4.917, 14.295], [-1.918, 2.661, 14.521], [-2.058, 4.914, 14.863], [-7.9, 2.215, 14.901], [-7.937, 5.52, 14.956], [-11.552, 2.147, 15.358], [-5.651, 4.954, 15.391], [-5.903, 1.522, 15.583], [-0.126, 4.24, 15.621], [-9.568, 3.355, 16.0], [-3.684, 0.508, 16.068], [-1.208, 0.84, 16.318], [-7.053, 3.63, 16.362], [-10.463, 0.547, 16.719], [-4.571, 3.371, 16.812], [-8.143, 1.485, 17.103], [-2.251, 4.222, 17.134], [-8.485, 4.934, 17.333], [-2.598, 2.116, 17.383], [-6.183, 2.201, 17.834], [-0.335, 4.976, 17.847], [-6.154, 5.535, 17.782], [-0.268, 2.731, 17.75], [-9.814, 2.155, 18.33], [-3.913, 4.935, 18.362], [-10.151, 4.251, 18.601], [-4.249, 1.483, 18.661], [-7.837, 3.359, 18.944], [-1.964, 0.556, 19.034], [-5.345, 3.65, 19.341], [-11.233, 0.871, 19.338], [-8.734, 0.56, 19.639], [-2.857, 3.355, 19.734], [-6.444, 1.485, 20.018], [-0.546, 4.247, 20.07], [-6.779, 4.937, 20.31], [-0.891, 2.151, 20.354], [-4.506, 2.205, 20.845], [-10.366, 4.978, 20.824], [-4.538, 5.539, 20.897], [-10.422, 2.734, 20.907], [-8.103, 2.123, 21.281], [-2.208, 4.936, 21.339], [-8.445, 4.229, 21.533], [-2.553, 1.483, 21.604], [-6.126, 3.371, 21.868], [-0.24, 0.543, 21.966]]}}], "notes_on_the_results": {"notes": ["the search could add or remove atoms at the chemical potentials given, as if from a reservoir, and the interface energy includes what that gained; had the two crystals been their only source, with pure elements left over, the same cells would give 1.00 J/m², or less if those elements reacted in turn"]}, "run_times": ["structure search with the learned potential PET-MAD, 8 runs (158 to 291 atoms): 941 to 1,825 s each on 16 vCPUs (AMD EPYC).", "r²SCAN relaxation in our DFT code, 4 runs (158 to 211 atoms): 143 to 726 s each on 16 vCPUs (AMD EPYC, Intel Xeon).", "r²SCAN single point in our DFT code (163 atoms): 1,254 s on 16 vCPUs (AMD EPYC).", "r²SCAN single point in our DFT code, 3 runs (158 to 211 atoms): 195 to 284 s each on 16 vCPUs (AMD EPYC)."]}